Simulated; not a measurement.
{"formula": "Na2TlIrCl8", "space_group": "P2/m", "property": "relaxed structure and formation energy", "method": {"name": "r²SCAN+rVV10", "program": "dft"}, "notes": ["A learned potential took the relaxation's first steps, and DFT finished it. No distortion of lower symmetry was looked for, except any that an order of spins or orbitals brings, so the crystal may be unstable against one.", "The values with spin–orbit coupling rest on a further run, with no atom moved. All the others leave it out.", "The hull is built from a list of measured and predicted phases of these elements, in the same method. Most of those were relaxed by a learned potential and then loosely by DFT, which in a few left the potential's cell as it was.", "In our tests the cohesive energies of 22 transition metals missed by 0.4 eV per atom on average, and a compound carries its elements' errors in proportion.", "Without spin–orbit coupling, which lowers free atoms of Tl, Pb, Bi and Po, the cohesive energy is too high.", "A label such as Cl1 counts that element's sites, in the structure's order.", "The formation energy is relative to bcc Na, hcp Tl, fcc Ir and Cl₂ molecules.", "Our list of phases has no other structure of this formula, so none was compared."], "caution": "Some of these results are doubtful; see the notes after them.", "structure": {"cell": {"a": 5.949, "b": 7.748, "c": 6.281, "beta": 92.81}, "sites": [["Na", "2i", 0, 0.2639, 0], ["Tl", "1g", 0.5, 0, 0.5], ["Ir", "1h", 0.5, 0.5, 0.5], ["Cl", "2m", 0.2427, 0, 0.165], ["Cl", "2n", 0.273, 0.5, 0.1828], ["Cl", "4o", 0.2775, 0.2812, 0.6376]], "relaxed_in": "r²SCAN+rVV10", "before_relaxation": {"source": "a calculated one from the Alexandria database", "space_group": "P2/m", "cell": {"a": 6.264, "b": 7.919, "c": 6.512, "beta": 96.36}, "sites": [["Na", "2i", 0, 0.2631, 0], ["Tl", "1g", 0.5, 0, 0.5], ["Ir", "1h", 0.5, 0.5, 0.5], ["Cl", "2m", 0.2427, 0, 0.1602], ["Cl", "2n", 0.2733, 0.5, 0.183], ["Cl", "4o", 0.2913, 0.2848, 0.6269]]}}, "values": {"formation_energy_eV_per_atom": -1.257, "energy_above_hull_meV_per_atom": 58, "cohesive_energy_eV_per_atom": 3.15, "band_gap_eV": 0.94, "gap_is_direct": false, "least_direct_gap_eV": 0.98, "density_g_per_cm3": 4.17, "volume_Å3_per_atom": 24.1, "magnetic_order": "none", "formation_energy_with_spin_orbit_eV_per_atom": -1.254, "band_gap_with_spin_orbit_eV": 0.89, "least_direct_gap_with_spin_orbit_eV": 0.93, "dimensions_of_bonding": 3, "is_polar": false, "nearest_neighbours_Å": {"Ir–Cl": 2.34, "Tl–Cl": 2.54, "Na–Cl": 2.67}, "neighbours": {"Na": "6 Cl (2 at 2.67, 2 at 2.68 and 2 at 2.88 Å) [NaCl₆ octahedron, angles 81 to 93°]", "Tl": "6 Cl (2 at 2.54 and 4 at 2.71 Å) [TlCl₆ octahedron, angles 73 to 107°]", "Ir": "6 Cl (4 at 2.34 and 2 at 2.35 Å) [IrCl₆ octahedron]", "Cl1": "1 Tl at 2.54 Å and 2 Na at 2.68 Å", "Cl2": "1 Ir at 2.35 Å and 2 Na at 2.67 Å", "Cl3": "1 Ir at 2.34 Å, 1 Tl at 2.71 Å and 1 Na at 2.88 Å"}, "shortest_distances_of_other_pairs_Å": {"Na–Na": 3.66, "Tl–Ir": 3.87}, "lowest_mixture_of_other_formulas": [{"formula": "TlIrCl6", "space_group": "C2", "share_of_atoms": 0.667, "formation_energy_eV_per_atom": -0.9, "structure_is_by_analogy": true}, {"formula": "NaCl", "space_group": "Fm-3m", "share_of_atoms": 0.333, "formation_energy_eV_per_atom": -2.147, "structure_is_from": "the Materials Project"}], "energy_above_that_mixture_meV_per_atom": 58}, "notes_on_the_results": {"notes": ["Through its 6 Cl, Na shares edges with 2 Na, and corners with 4 Tl and 4 Ir. Through its 6 Cl, Tl shares edges with 2 Ir, and corners with 8 Na. Through its 6 Cl, Ir shares edges with 2 Tl, and corners with 8 Na.", "No moments survive from a start with parallel spins.", "The band gap is indirect, from the zone-boundary point k = (0.5, 0.5, −0.5) to a point near k = (0.19, 0.5, −0.21). The least direct gap lies at the zone-boundary point k = (0.5, 0.5, −0.5). Here k is in the reciprocal axes of the conventional cell.", "In our tests on compounds of Rh, Ir, Pd, Pt or Au with oxygen or a halogen, so narrow a gap in r²SCAN+rVV10 was typically 45 to 65% narrower than HSE06's, which may itself be too wide."], "on_the_method": {"known_error": "On compounds with a large volume per atom in our tests, it missed measured formation enthalpies by 0.06 eV per atom and volumes by 1.7% on average. Its competing phases and elements may have used any of our builds. Put on one zero, their energies agreed within 0.13 meV per atom in nine of ten, but about one magnetic run in fifty ended in another state."}}, "run_times": {"relaxation_and_ground_state": ["The learned potential PET-MAD, first guess at the structure, which DFT may not use (12 atoms): 12 s on 4 vCPUs (AMD EPYC).", "r²SCAN+rVV10 single point, 2 runs (12 atoms): 13 s (48 k-points) and 25 s (36 k-points, spin-polarised) on 4 vCPUs (Intel Xeon).", "r²SCAN+rVV10 single point, 2 runs (12 atoms): 10 s (144 k-points) and 12 s (192 k-points) on 16 vCPUs (Intel Xeon).", "r²SCAN+rVV10 relaxation (12 atoms, 72 k-points, 6 steps): 10 s on 16 vCPUs (Intel Xeon).", "r²SCAN+rVV10 single point with band energies, 3 runs (12 atoms, 90 k-points): from 6 s (bands at 52 k-points) to 15 s (bands at 166 k-points) on 16 vCPUs (Intel Xeon), summing to 27 s.", "r²SCAN+rVV10+SOC single point with band energies (12 atoms, 48 k-points, bands at 14 k-points): 18 s on 16 vCPUs (Intel Xeon).", "Together these used 24 vCPU-minutes."]}}